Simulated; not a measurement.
{"formula": "BaZnAm2O5", "space_group": "I4/mcm", "property": "Bader charges", "method": {"name": "r²SCAN, with Bader's analysis of the density", "program": "our DFT code", "known_error": "In our tests on over 100 crystals, our DFT code's and VASP's mean charges of an element differed by 0.01 e in the median, and by about 0.3 e at most, in perchlorates, where our DFT code's match a calculation with all the electrons."}, "notes": ["A Bader charge is not an oxidation state: in a salt it's usually smaller, and in an alloy it also counts how the atoms share the space.", "Our own script averages the atoms' charges, and gives any maximum of the density on a bond between two like atoms of a non-metal or metalloid to those atoms.", "The values leave out spin–orbit coupling.", "The remaining notes are on the crystal's structure and ground state.", "Nearly all the compounds of Am from which the hull is built are copies of like elements' compounds, so a missing competing phase is likelier than usual.", "A partly filled 5f shell has several states in r²SCAN, and a calculation can end in one that is up to 0.1 eV per atom above the lowest, with another gap and another ranking of the magnetic orders. In our tests against measurement, r²SCAN bound trivalent americium too weakly, by about 0.8 eV for each Am atom, and tetravalent by 0.4. So it can make americium divalent where it really isn't.", "The ground state's moments on americium are the spins alone, without the orbital moments that spin–orbit coupling brings. In trivalent americium, the usual kind, the orbital moment cancels the spin, so americium may really have no moment.", "r²SCAN puts the filled 5f levels of americium too high and the empty ones too low, so the real gap may be much wider than r²SCAN's, as it was by 1.5 to 2 eV in our tests of three dioxides.", "With spin–orbit coupling a gap in r²SCAN is usually too narrow, so it needn't be nearer the real one than the gap without.", "r²SCAN can choose the wrong magnetic order, or give one to a crystal that really has none."], "caution": "The crystal's structure or ground state is in some doubt; see the notes after the results.", "values": {"mean_charges_e": {"Ba": 1.55, "Zn": 1.21, "Am": 2.0, "O": -1.35}, "mean_basin_volumes_Å3": {"Ba": 22.1, "Zn": 10.4, "Am": 16.8, "O": 12.9}}, "structure": {"cell": {"a": 6.703, "c": 11.627}, "sites": [["Ba", "4a", 0, 0, 0.25], ["Zn", "4b", 0, 0.5, 0.25], ["Am", "8h", 0.1757, 0.6757, 0], ["O", "4c", 0, 0, 0], ["O", "16l", 0.1471, 0.6471, 0.3675]], "relaxed_in": "r²SCAN", "starting_structure": "a guess, made by putting other elements into another crystal's structure, with its cell estimated from like compounds, by learned potentials and a fit to DFT's volumes"}, "ground_state": {"method": "r²SCAN", "program": "our DFT code", "energy_above_hull_meV_per_atom": 31, "magnetic_order": "ferromagnetic"}, "notes_on_the_results": {"notes": ["The remaining notes are on the crystal's structure and ground state.", "Another structure of this formula, one built by analogy with a form of BaSm₂ZnO₅, in space group Pnma, lies 13 meV per atom below the crystal.", "The gap depends on the magnetic order: on the k-points of the final runs in r²SCAN, an order with opposed spins at +10.2 meV per Am has a gap about 0.3 eV wider than the given order's.", "A distortion to a lower symmetry shifts atoms by up to 0.06 Å, which is averaged out in the structure that is given."]}, "run_times": {"this_property": ["Our DFT code, r²SCAN single point with Bader charges (36 atoms, 216 k-points, spin-polarised): 3.1 min on 16 vCPUs (Intel Xeon)."]}}